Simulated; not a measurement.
{"formula": "Ga3AlCl6", "space_group": "Cmc2_1", "property": "electric field gradients and quadrupole couplings", "method": {"name": "r²SCAN+rVV10", "program": "dft", "known_error": "In our tests on 74 crystals, 83 quadrupole couplings of various elements lay typically 10% from the measured ones, and within 25% four times in five, though small ones can be far off."}, "notes": ["The gradients are for atoms at rest. Vzz is the tensor's principal value of largest size. A coupling is the size of eQVzz/h, for the isotope's tabulated quadrupole moment Q (Stone, IAEA, INDC(NDS)-0833, 2021). A site's number counts its element's sites in the structure's order.", "The remaining notes are on the crystal's structure and ground state.", "The gap of a halide in r²SCAN+rVV10 is typically 25 to 35% too narrow, by our tests."], "caution": "Some of these results are doubtful; see the notes after them.", "values": {"sites": {"Ga1": {"Vzz_1e21_V_per_m2": 1.0, "asymmetry": 0.04, "isotope": "69Ga", "quadrupole_coupling_size_MHz": 4.14, "highest_NQR_line_MHz": 2.07}, "Ga2": {"Vzz_1e21_V_per_m2": -4.93, "asymmetry": 0.93, "isotope": "69Ga", "quadrupole_coupling_size_MHz": 20.4, "highest_NQR_line_MHz": 11.6}, "Al": {"Vzz_1e21_V_per_m2": -0.59, "asymmetry": 0.95, "isotope": "27Al", "quadrupole_coupling_size_MHz": 2.09, "highest_NQR_line_MHz": 0.557}, "Cl1": {"Vzz_1e21_V_per_m2": 12.5, "asymmetry": 0.17, "Vzz_axis": "towards a neighbouring Al", "isotope": "35Cl", "quadrupole_coupling_size_MHz": 24.6, "highest_NQR_line_MHz": 12.4}, "Cl2": {"Vzz_1e21_V_per_m2": 11.5, "asymmetry": 0.02, "Vzz_axis": "along b (towards a neighbouring Al)", "isotope": "35Cl", "quadrupole_coupling_size_MHz": 22.8, "highest_NQR_line_MHz": 11.4}, "Cl3": {"Vzz_1e21_V_per_m2": 10.6, "asymmetry": 0.3, "Vzz_axis": "towards a neighbouring Al", "isotope": "35Cl", "quadrupole_coupling_size_MHz": 20.8, "highest_NQR_line_MHz": 10.6}, "Cl4": {"Vzz_1e21_V_per_m2": -5.19, "asymmetry": 0.62, "Vzz_axis": "at 87° to its shortest bond (to Ga)", "isotope": "35Cl", "quadrupole_coupling_size_MHz": 10.3, "highest_NQR_line_MHz": 5.45}}}, "structure": {"cell": {"a": 10.66, "b": 15.321, "c": 6.853}, "sites": [["Ga", "4a", 0, 0.0887, 0], ["Ga", "8b", 0.1771, 0.4151, 0.0471], ["Al", "4a", 0, 0.2799, 0.5796], ["Cl", "4a", 0, 0.2389, 0.2829], ["Cl", "4a", 0, 0.4211, 0.5808], ["Cl", "8b", 0.1637, 0.2349, 0.7317], ["Cl", "8b", 0.1807, 0.0213, 0.2722]], "relaxed_in": "r²SCAN+rVV10", "starting_structure": "a calculated one from the Alexandria database"}, "ground_state": {"method": "r²SCAN+rVV10", "program": "dft", "energy_above_hull_meV_per_atom": 117, "magnetic_order": "none"}, "notes_on_the_results": {"notes": ["By Löwdin's projections, Cl1's p orbital along the axis of Vzz holds 1.66 electrons, and the two across it 1.89 each on average; Cl2's p orbital along the axis of Vzz holds 1.67 electrons, and the two across it 1.88 each on average; Cl3's p orbital along the axis of Vzz holds 1.69 electrons, and the two across it 1.87 each on average. These counts move charge from anions to cations, so they compare only between sites with like neighbours, and to about 0.03 electron. In our tests such counts followed large changes of a gradient, but not always those of about 10%.", "Where the asymmetry is near 1, Vzz's sign and axis say little.", "The remaining notes are on the crystal's structure and ground state.", "The crystal's relaxation moved far from the starting structure."]}, "run_times": {"this_property": ["r²SCAN+rVV10 single point with electric field gradients (20 atoms, 72 k-points): 24 s on 16 vCPUs (Intel Xeon).", "r²SCAN+rVV10 single point (20 atoms, 72 k-points): 30 s on 16 vCPUs (Intel Xeon).", "Together these used 14 vCPU-minutes."]}}